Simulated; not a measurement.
{"formula": "Mn3CrO6", "space_group": "P1", "property": "electric field gradients and quadrupole couplings", "method": {"name": "r²SCAN+U (U = 1.7 eV on Mn and 1 eV on Cr)", "program": "dft", "known_error": "In our tests on 74 crystals, none a known magnet or with a U, 83 quadrupole couplings lay typically 10% from the measured ones, but small ones can be far off, and in four salts with nearly degenerate d orbitals Fe's Mössbauer splittings were mostly 1.6 to 3 times too large."}, "notes": ["The gradients are for atoms at rest. Vzz is the tensor's principal value of largest size. A coupling is the size of eQVzz/h, for the isotope's tabulated quadrupole moment Q (Stone, IAEA, INDC(NDS)-0833, 2021). A site's number counts its element's sites in the structure's order.", "The gradients are those of the magnetic state, whose order, uneven filling of the orbitals or slight distortion can give a site a gradient or an asymmetry that the structure's symmetry forbids. Where it makes a site's atoms differ, the largest is given. An NQR line leaves out the hyperfine field of that order, which would split it.", "The remaining notes are on the crystal's structure and ground state.", "In our tests on oxides, the gap in r²SCAN with a U missed measured ones by 0.5 eV on average, and was about as often too wide as too narrow.", "r²SCAN+U can choose the wrong magnetic order, or give one to a crystal that really has none.", "With a U, an order of the d orbitals can distort a crystal far more than it really does."], "caution": "Some of these results are doubtful; see the notes after them.", "structure": {"cell": {"a": 4.977, "b": 5.053, "c": 5.327, "alpha": 63.58, "beta": 89.66, "gamma": 61.57}, "sites": [["Mn", "1a", 0, 0, 0], ["Mn", "1a", 0.2049, 0.5889, 0.5994], ["Mn", "1a", 0.7323, 0.5334, 0.1551], ["Cr", "1a", 0.5159, 0.9695, 0.5362], ["O", "1a", 0.1419, 0.0397, 0.3267], ["O", "1a", 0.2725, 0.13, 0.7913], ["O", "1a", 0.4164, 0.4443, 0.3462], ["O", "1a", 0.5739, 0.5014, 0.8046], ["O", "1a", 0.8113, 0.7924, 0.3195], ["O", "1a", 0.9191, 0.7816, 0.8096]], "relaxed_in": "r²SCAN+U (U = 1.7 eV on Mn and 1 eV on Cr)", "starting_structure": "a calculated one from the Alexandria database"}, "values": {"sites": {"Mn1": {"Vzz_1e21_V_per_m2": -3.25, "asymmetry": 0.15, "Vzz_axis": "towards a neighbouring O", "isotope": "55Mn", "quadrupole_coupling_size_MHz": 25.9, "highest_NQR_line_MHz": 7.74}, "Mn2": {"Vzz_1e21_V_per_m2": 1.4, "asymmetry": 0.32, "Vzz_axis": "towards a neighbouring O", "isotope": "55Mn", "quadrupole_coupling_size_MHz": 11.1, "highest_NQR_line_MHz": 3.28}, "Mn3": {"Vzz_1e21_V_per_m2": 3.17, "asymmetry": 0.62, "Vzz_axis": "at 85° to its shortest bond (to O)", "isotope": "55Mn", "quadrupole_coupling_size_MHz": 25.3, "highest_NQR_line_MHz": 7.12}, "Cr": {"Vzz_1e21_V_per_m2": -1.82, "asymmetry": 0.26, "isotope": "53Cr", "quadrupole_coupling_size_MHz": 6.59, "highest_NQR_line_MHz": 3.33}, "O1": {"Vzz_1e21_V_per_m2": -5.83, "asymmetry": 0.29, "isotope": "17O", "quadrupole_coupling_size_MHz": 3.61, "highest_NQR_line_MHz": 1.06}, "O2": {"Vzz_1e21_V_per_m2": -6.6, "asymmetry": 0.66, "isotope": "17O", "quadrupole_coupling_size_MHz": 4.08, "highest_NQR_line_MHz": 1.14}, "O3": {"Vzz_1e21_V_per_m2": -5.94, "asymmetry": 0.98, "isotope": "17O", "quadrupole_coupling_size_MHz": 3.68, "highest_NQR_line_MHz": 0.977}, "O4": {"Vzz_1e21_V_per_m2": -6.32, "asymmetry": 0.99, "isotope": "17O", "quadrupole_coupling_size_MHz": 3.91, "highest_NQR_line_MHz": 1.04}, "O5": {"Vzz_1e21_V_per_m2": -4.31, "asymmetry": 0.18, "isotope": "17O", "quadrupole_coupling_size_MHz": 2.67, "highest_NQR_line_MHz": 0.795}, "O6": {"Vzz_1e21_V_per_m2": -4.93, "asymmetry": 0.59, "isotope": "17O", "quadrupole_coupling_size_MHz": 3.05, "highest_NQR_line_MHz": 0.864}}}, "ground_state": {"method": "r²SCAN+U", "program": "dft", "energy_above_hull_meV_per_atom": 72, "magnetic_order": "antiferromagnetic", "kind_of_order_is_decided_in_this_method": false}, "notes_on_the_results": {"notes": ["By Löwdin's projections, Mn1's d orbitals hold 5.05 electrons, and dxy + dx²−y² − (dxz + dyz)/2 − dz² is −0.35, with z along the axis of Vzz; Mn2's d orbitals hold 4.98 electrons, and dxy + dx²−y² − (dxz + dyz)/2 − dz² is +0.02, with z along the axis of Vzz; Mn3's d orbitals hold 5.19 electrons, and dxy + dx²−y² − (dxz + dyz)/2 − dz² is −0.04, with z along the axis of Vzz. These counts move charge from anions to cations, so they compare only between sites with like neighbours, and to about 0.03 electron. A positive imbalance makes Vzz more positive, but uneven p orbitals, which aren't counted, often outweigh it.", "Where the asymmetry is near 1, Vzz's sign and axis say little.", "The remaining notes are on the crystal's structure and ground state.", "The crystal's relaxation began in space group R3 with 10 atoms in the primitive cell, and didn't keep that symmetry.", "The crystal lies 72 meV per atom above another structure of this formula, one from our own calculations in space group Ia-3.", "Against the structure on which the magnetic orders were first compared, the lowest one's relaxation strains the crystal by up to 4.1% and shifts atoms by up to 0.19 Å.", "The electrons with a U may settle in several states, and this is the lowest that a search found in this cell."]}, "run_times": {"this_property": ["r²SCAN+U single point with electric field gradients (20 atoms, 192 k-points, spin-polarised): 81 s on 16 vCPUs (AMD EPYC).", "r²SCAN+U single point (20 atoms, 192 k-points, spin-polarised): 88 s on 16 vCPUs (AMD EPYC).", "Together these used 45 vCPU-minutes."]}}